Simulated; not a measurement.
{"material": "amorphous B₀.₆Hf₀.₄O₁.₇ on GaN", "family": "amorphous insulators on GaN and silicon carbide", "design": {"channel": "GaN", "host": "B", "guest": "Hf", "share": 0.4, "nitrogen": 0}, "what": "one periodic stack of amorphous B₀.₆Hf₀.₄O₁.₇ and GaN(0001), with two interfaces", "formula": "Ga120Hf17B26H18N120O82", "method": "Quenched from the melt with the learned potential PET-MAD, and partly relaxed in r²SCAN with the channel's inner planes held. The barriers use this stack's line-up, HSE06 edges for the channel, and dielectric-dependent PBE0 edges for the vibrating glass. The channel is two mirrored halves, whose backs are capped with hydrogen and face each other across a gap.", "check_against_measurements": {"summary": "Barriers for holes were compared with 18 photoemission values from three groups, mostly of simple oxides on GaN. A change of insulator within one group's values was 0.63 eV off, against 1.03 eV for predicting no change, but among the metal oxides alone it was hardly better than predicting no change. Barriers for electrons failed the same check (1.6 eV off, no better than no change), and oxynitrides, the interface's own dipole and the other properties are unchecked.", "properties": {"barrier for holes": {"bar": "missed, with an error in a change of 0.63 eV, where 0.5 was allowed and predicting no change gives 1.03", "least_change_taken_as_resolved": "0.65 eV"}}, "failed": {"barrier for electrons": "an error in a change of 1.63 eV, against a bar of 0.50 and 1.60 for predicting no change"}}, "known_limit": "Against 12 measured cases on GaN and SiC, ten of this method's conduction edges were within about 0.8 eV, as often high as low. MgO's was about 3 eV too low, and that of an oxide of Al and Ti 1.5 eV too high. So a change in the barrier for electrons between insulators was no better than predicting none.", "caveats": ["By our own rule, a cell is partly crystallised if its cations' strongest Bragg peak is over half a perfect crystal's. Glassy ones have 0.15 to 0.4 of it, and some lie between.", "The hybrid's gaps of these glasses can miss those of real films by about 2 eV either way. Silica's is 9.9 eV against a measured 8.9 (Afanas'ev and Stesmans, 2000), and MgO's barriers on GaN are 2.3 eV for holes and 0.1 for electrons, against a measured 1.2 and 2.8 (Supardan and colleagues, 2019)."], "quench_ps": 14.1, "partly_crystallised": false, "strongest_bragg_peak_of_the_cations": 0.166, "barriers_ev": {"electrons": 3.067, "holes": 1.664}, "r2scan_gap_at_one_k_point_ev": 2.047, "largest_force_left_ev_angstrom": 0.055, "structure_from_learned_potential": {"lattice_angstrom": [[9.567, 5.524, 0.0], [-9.567, 5.524, 0.0], [0.0, 0.0, 46.073]], "sites_fractional": [["Ga", 0.9929, 0.4935, 0.6061], ["Ga", 0.1564, 0.8277, 0.6088], ["Ga", 0.9927, 0.9944, 0.6064], ["Ga", 0.1625, 0.3294, 0.6102], ["Ga", 0.3281, 0.662, 0.6086], ["Ga", 0.3335, 0.1767, 0.6084], ["Ga", 0.4822, 0.4733, 0.6082], ["Ga", 0.6639, 0.8225, 0.6099], ["Ga", 0.4946, 0.9989, 0.6114], ["Ga", 0.6665, 0.3322, 0.6046], ["Ga", 0.8305, 0.6613, 0.6083], ["Ga", 0.8272, 0.1608, 0.6082], ["N", 0.1624, 0.6624, 0.5948], ["N", 0.3263, 0.9999, 0.5974], ["N", 0.1602, 0.1631, 0.5952], ["N", 0.3279, 0.4952, 0.5952], ["N", 0.4986, 0.8309, 0.5972], ["N", 0.5012, 0.3259, 0.5912], ["N", 0.6547, 0.65, 0.5968], ["N", 0.8235, 0.9932, 0.5946], ["N", 0.6616, 0.1603, 0.5949], ["N", 0.8329, 0.5003, 0.5925], ["N", 0.9932, 0.8289, 0.5935], ["N", 0.996, 0.3263, 0.5948], ["Ga", 0.1664, 0.6664, 0.5525], ["Ga", 0.3327, 0.0005, 0.5537], ["Ga", 0.1661, 0.1667, 0.5527], ["Ga", 0.3325, 0.4993, 0.5527], ["Ga", 0.5005, 0.8336, 0.5537], ["Ga", 0.5001, 0.3328, 0.5506], ["Ga", 0.6651, 0.6641, 0.5533], ["Ga", 0.8317, 0.9992, 0.5524], ["Ga", 0.6658, 0.165, 0.5525], ["Ga", 0.8337, 0.5009, 0.5512], ["Ga", 0.9994, 0.8326, 0.5519], ["Ga", 0.9999, 0.332, 0.5525], ["N", 0.0, 0.5, 0.5387], ["N", 0.1667, 0.8333, 0.5387], ["N", 0.0, 0.0, 0.5387], ["N", 0.1667, 0.3333, 0.5387], ["N", 0.3333, 0.6667, 0.5387], ["N", 0.3333, 0.1667, 0.5387], ["N", 0.5, 0.5, 0.5387], ["N", 0.6667, 0.8333, 0.5387], ["N", 0.5, 0.0, 0.5387], ["N", 0.6667, 0.3333, 0.5387], ["N", 0.8333, 0.6667, 0.5387], ["N", 0.8333, 0.1667, 0.5387], ["Ga", 0.0, 0.5, 0.4962], ["Ga", 0.1667, 0.8333, 0.4962], ["Ga", 0.0, 0.0, 0.4962], ["Ga", 0.1667, 0.3333, 0.4962], ["Ga", 0.3333, 0.6667, 0.4962], ["Ga", 0.3333, 0.1667, 0.4962], ["Ga", 0.5, 0.5, 0.4962], ["Ga", 0.6667, 0.8333, 0.4962], ["Ga", 0.5, 0.0, 0.4962], ["Ga", 0.6667, 0.3333, 0.4962], ["Ga", 0.8333, 0.6667, 0.4962], ["Ga", 0.8333, 0.1667, 0.4962], ["N", 0.1667, 0.6667, 0.4823], ["N", 0.3333, 1.0, 0.4823], ["N", 0.1667, 0.1667, 0.4823], ["N", 0.3333, 0.5, 0.4823], ["N", 0.5, 0.8333, 0.4823], ["N", 0.5, 0.3333, 0.4823], ["N", 0.6667, 0.6667, 0.4823], ["N", 0.8333, 1.0, 0.4823], ["N", 0.6667, 0.1667, 0.4823], ["N", 0.8333, 0.5, 0.4823], ["N", 0.0, 0.8333, 0.4823], ["N", 1.0, 0.3333, 0.4823], ["Ga", 0.1667, 0.6667, 0.4399], ["Ga", 0.3333, 1.0, 0.4399], ["Ga", 0.1667, 0.1667, 0.4399], ["Ga", 0.3333, 0.5, 0.4399], ["Ga", 0.5, 0.8333, 0.4399], ["Ga", 0.5, 0.3333, 0.4399], ["Ga", 0.6667, 0.6667, 0.4399], ["Ga", 0.8333, 1.0, 0.4399], ["Ga", 0.6667, 0.1667, 0.4399], ["Ga", 0.8333, 0.5, 0.4399], ["Ga", 0.0, 0.8333, 0.4399], ["Ga", 1.0, 0.3333, 0.4399], ["N", 0.0, 0.5, 0.426], ["N", 0.1667, 0.8333, 0.426], ["N", 0.0, 0.0, 0.426], ["N", 0.1667, 0.3333, 0.426], ["N", 0.3333, 0.6667, 0.426], ["N", 0.3333, 0.1667, 0.426], ["N", 0.5, 0.5, 0.426], ["N", 0.6667, 0.8333, 0.426], ["N", 0.5, 0.0, 0.426], ["N", 0.6667, 0.3333, 0.426], ["N", 0.8333, 0.6667, 0.426], ["N", 0.8333, 0.1667, 0.426], ["Ga", 0.0, 0.5, 0.3835], ["Ga", 0.1667, 0.8333, 0.3835], ["Ga", 0.0, 0.0, 0.3835], ["Ga", 0.1667, 0.3333, 0.3835], ["Ga", 0.3333, 0.6667, 0.3835], ["Ga", 0.3333, 0.1667, 0.3835], ["Ga", 0.5, 0.5, 0.3835], ["Ga", 0.6667, 0.8333, 0.3835], ["Ga", 0.5, 0.0, 0.3835], ["Ga", 0.6667, 0.3333, 0.3835], ["Ga", 0.8333, 0.6667, 0.3835], ["Ga", 0.8333, 0.1667, 0.3835], ["N", 0.1667, 0.6667, 0.3696], ["N", 0.3333, 1.0, 0.3696], ["N", 0.1667, 0.1667, 0.3696], ["N", 0.3333, 0.5, 0.3696], ["N", 0.5, 0.8333, 0.3696], ["N", 0.5, 0.3333, 0.3696], ["N", 0.6667, 0.6667, 0.3696], ["N", 0.8333, 1.0, 0.3696], ["N", 0.6667, 0.1667, 0.3696], ["N", 0.8333, 0.5, 0.3696], ["N", 0.0, 0.8333, 0.3696], ["N", 1.0, 0.3333, 0.3696], ["H", 0.3333, 1.0, 0.3475], ["H", 0.1667, 0.1667, 0.3475], ["H", 0.3333, 0.5, 0.3475], ["H", 0.5, 0.8333, 0.3475], ["H", 0.6667, 0.6667, 0.3475], ["H", 0.6667, 0.1667, 0.3475], ["H", 0.8333, 0.5, 0.3475], ["H", 0.0, 0.8333, 0.3475], ["H", 1.0, 0.3333, 0.3475], ["Ga", 0.9981, 0.4995, 0.9982], ["Ga", 0.1612, 0.8307, 0.0027], ["Ga", 0.9923, 0.9985, 0.0032], ["Ga", 0.1652, 0.3295, 0.0016], ["Ga", 0.3326, 0.6645, 0.0007], ["Ga", 0.3263, 0.1649, 0.9992], ["Ga", 0.499, 0.4985, 0.9982], ["Ga", 0.6675, 0.8343, 0.9981], ["Ga", 0.4943, 0.9973, 0.9998], ["Ga", 0.664, 0.329, 0.9983], ["Ga", 0.8306, 0.6653, 0.0], ["Ga", 0.8256, 0.16, 0.0004], ["N", 0.1631, 0.6625, 0.0141], ["N", 0.3291, 1.0, 0.0142], ["N", 0.1628, 0.1639, 0.015], ["N", 0.333, 0.4965, 0.0142], ["N", 0.499, 0.8321, 0.013], ["N", 0.4967, 0.33, 0.0122], ["N", 0.6637, 0.6656, 0.0128], ["N", 0.8273, 0.9982, 0.0159], ["N", 0.6618, 0.1628, 0.0143], ["N", 0.8314, 0.4963, 0.013], ["N", 0.9953, 0.8331, 0.0149], ["N", 0.9954, 0.3315, 0.0121], ["Ga", 0.166, 0.6653, 0.0564], ["Ga", 0.3336, 0.0008, 0.0564], ["Ga", 0.1669, 0.1664, 0.0569], ["Ga", 0.3343, 0.4997, 0.0563], ["Ga", 0.5008, 0.8337, 0.0557], ["Ga", 0.4999, 0.3331, 0.0553], ["Ga", 0.6662, 0.6669, 0.0555], ["Ga", 0.8318, 0.9996, 0.0571], ["Ga", 0.666, 0.1663, 0.0562], ["Ga", 0.8332, 0.4991, 0.0556], ["Ga", 0.9991, 0.8331, 0.057], ["Ga", 0.9989, 0.3332, 0.0557], ["N", 0.0, 0.5, 0.0703], ["N", 0.1667, 0.8333, 0.0703], ["N", 0.0, 0.0, 0.0703], ["N", 0.1667, 0.3333, 0.0703], ["N", 0.3333, 0.6667, 0.0703], ["N", 0.3333, 0.1667, 0.0703], ["N", 0.5, 0.5, 0.0703], ["N", 0.6667, 0.8333, 0.0703], ["N", 0.5, 0.0, 0.0703], ["N", 0.6667, 0.3333, 0.0703], ["N", 0.8333, 0.6667, 0.0703], ["N", 0.8333, 0.1667, 0.0703], ["Ga", 0.0, 0.5, 0.1127], ["Ga", 0.1667, 0.8333, 0.1127], ["Ga", 0.0, 0.0, 0.1127], ["Ga", 0.1667, 0.3333, 0.1127], ["Ga", 0.3333, 0.6667, 0.1127], ["Ga", 0.3333, 0.1667, 0.1127], ["Ga", 0.5, 0.5, 0.1127], ["Ga", 0.6667, 0.8333, 0.1127], ["Ga", 0.5, 0.0, 0.1127], ["Ga", 0.6667, 0.3333, 0.1127], ["Ga", 0.8333, 0.6667, 0.1127], ["Ga", 0.8333, 0.1667, 0.1127], ["N", 0.1667, 0.6667, 0.1266], ["N", 0.3333, 1.0, 0.1266], ["N", 0.1667, 0.1667, 0.1266], ["N", 0.3333, 0.5, 0.1266], ["N", 0.5, 0.8333, 0.1266], ["N", 0.5, 0.3333, 0.1266], ["N", 0.6667, 0.6667, 0.1266], ["N", 0.8333, 1.0, 0.1266], ["N", 0.6667, 0.1667, 0.1266], ["N", 0.8333, 0.5, 0.1266], ["N", 0.0, 0.8333, 0.1266], ["N", 1.0, 0.3333, 0.1266], ["Ga", 0.1667, 0.6667, 0.1691], ["Ga", 0.3333, 1.0, 0.1691], ["Ga", 0.1667, 0.1667, 0.1691], ["Ga", 0.3333, 0.5, 0.1691], ["Ga", 0.5, 0.8333, 0.1691], ["Ga", 0.5, 0.3333, 0.1691], ["Ga", 0.6667, 0.6667, 0.1691], ["Ga", 0.8333, 1.0, 0.1691], ["Ga", 0.6667, 0.1667, 0.1691], ["Ga", 0.8333, 0.5, 0.1691], ["Ga", 0.0, 0.8333, 0.1691], ["Ga", 1.0, 0.3333, 0.1691], ["N", 0.0, 0.5, 0.183], ["N", 0.1667, 0.8333, 0.183], ["N", 0.0, 0.0, 0.183], ["N", 0.1667, 0.3333, 0.183], ["N", 0.3333, 0.6667, 0.183], ["N", 0.3333, 0.1667, 0.183], ["N", 0.5, 0.5, 0.183], ["N", 0.6667, 0.8333, 0.183], ["N", 0.5, 0.0, 0.183], ["N", 0.6667, 0.3333, 0.183], ["N", 0.8333, 0.6667, 0.183], ["N", 0.8333, 0.1667, 0.183], ["Ga", 0.0, 0.5, 0.2255], ["Ga", 0.1667, 0.8333, 0.2255], ["Ga", 0.0, 0.0, 0.2255], ["Ga", 0.1667, 0.3333, 0.2255], ["Ga", 0.3333, 0.6667, 0.2255], ["Ga", 0.3333, 0.1667, 0.2255], ["Ga", 0.5, 0.5, 0.2255], ["Ga", 0.6667, 0.8333, 0.2255], ["Ga", 0.5, 0.0, 0.2255], ["Ga", 0.6667, 0.3333, 0.2255], ["Ga", 0.8333, 0.6667, 0.2255], ["Ga", 0.8333, 0.1667, 0.2255], ["N", 0.1667, 0.6667, 0.2394], ["N", 0.3333, 1.0, 0.2394], ["N", 0.1667, 0.1667, 0.2394], ["N", 0.3333, 0.5, 0.2394], ["N", 0.5, 0.8333, 0.2394], ["N", 0.5, 0.3333, 0.2394], ["N", 0.6667, 0.6667, 0.2394], ["N", 0.8333, 1.0, 0.2394], ["N", 0.6667, 0.1667, 0.2394], ["N", 0.8333, 0.5, 0.2394], ["N", 0.0, 0.8333, 0.2394], ["N", 1.0, 0.3333, 0.2394], ["H", 0.3333, 1.0, 0.2615], ["H", 0.1667, 0.1667, 0.2615], ["H", 0.3333, 0.5, 0.2615], ["H", 0.5, 0.8333, 0.2615], ["H", 0.6667, 0.6667, 0.2615], ["H", 0.6667, 0.1667, 0.2615], ["H", 0.8333, 0.5, 0.2615], ["H", 0.0, 0.8333, 0.2615], ["H", 1.0, 0.3333, 0.2615], ["O", 0.6792, 0.3624, 0.6436], ["O", 0.5363, 0.9852, 0.8341], ["O", 0.6571, 0.7617, 0.7253], ["O", 0.7101, 0.8662, 0.9593], ["O", 0.1342, 0.9841, 0.9172], ["B", 0.2735, 0.6626, 0.6734], ["O", 0.9676, 0.9766, 0.6454], ["O", 0.9317, 0.4389, 0.6447], ["O", 0.2573, 0.1058, 0.7453], ["O", 0.7619, 0.098, 0.8151], ["O", 0.1141, 0.7809, 0.647], ["B", 0.6404, 0.0966, 0.8183], ["O", 0.7837, 0.4018, 0.7352], ["O", 0.6062, 0.193, 0.808], ["B", 0.5267, 0.5226, 0.9308], ["O", 0.7002, 0.5085, 0.7023], ["Hf", 0.8645, 0.974, 0.7251], ["B", 0.2774, 0.1911, 0.8556], ["B", 0.8211, 0.9958, 0.9515], ["O", 0.2762, 0.1382, 0.959], ["B", 0.8018, 0.089, 0.674], ["O", 0.286, 0.6253, 0.9002], ["O", 0.7019, 0.5046, 0.867], ["O", 0.3565, 0.7641, 0.6929], ["O", 0.6589, 0.2271, 0.8639], ["O", 0.5144, 0.9119, 0.7366], ["O", 0.9223, 0.1304, 0.6892], ["O", 0.8288, 0.3959, 0.8177], ["B", 0.9151, 0.3567, 0.8305], ["Hf", 0.9177, 0.161, 0.7861], ["O", 0.392, 0.846, 0.8754], ["O", 0.0305, 0.517, 0.9543], ["Hf", 0.59, 0.8502, 0.8558], ["B", 0.7369, 0.5614, 0.8945], ["O", 0.4666, 0.0997, 0.9104], ["O", 0.972, 0.9013, 0.7426], ["Hf", 0.1899, 0.4858, 0.9392], ["O", 0.1618, 0.3452, 0.7063], ["O", 0.3719, 0.3211, 0.6373], ["B", 0.861, 0.3385, 0.7416], ["O", 0.7975, 0.1159, 0.9598], ["O", 0.9704, 0.358, 0.7226], ["O", 0.651, 0.9942, 0.8998], ["Hf", 0.6579, 0.1534, 0.9354], ["Hf", 0.3109, 0.8181, 0.7457], ["O", 0.1647, 0.3198, 0.9611], ["O", 0.1245, 0.6523, 0.798], ["O", 0.321, 0.4964, 0.8168], ["O", 0.1945, 0.1908, 0.8785], ["Hf", 0.5814, 0.7944, 0.7634], ["B", 0.6134, 0.6748, 0.8086], ["B", 0.7695, 0.9834, 0.8974], ["B", 0.2967, 0.758, 0.8951], ["B", 0.0819, 0.6438, 0.702], ["O", 0.4752, 0.0074, 0.96], ["Hf", 0.0007, 0.6727, 0.9362], ["O", 0.8045, 0.3733, 0.6859], ["O", 0.0018, 0.168, 0.7418], ["O", 0.2161, 0.405, 0.862], ["B", 0.6863, 0.3317, 0.8163], ["O", 0.6786, 0.3032, 0.9598], ["O", 0.6315, 0.5501, 0.9121], ["B", 0.7609, 0.4325, 0.7083], ["O", 0.7811, 0.9293, 0.8713], ["O", 0.1169, 0.3047, 0.9083], ["B", 0.0797, 0.3133, 0.7338], ["O", 0.5186, 0.4934, 0.9588], ["O", 0.7136, 0.8066, 0.6489], ["O", 0.4701, 0.5334, 0.6807], ["B", 0.7885, 0.2836, 0.8771], ["B", 0.659, 0.5139, 0.84], ["B", 0.4032, 0.6055, 0.8964], ["O", 0.8665, 0.6677, 0.9618], ["O", 0.9637, 0.0272, 0.964], ["B", 0.8529, 0.8829, 0.6593], ["O", 0.3226, 0.0989, 0.8543], ["Hf", 0.3101, 0.3444, 0.6785], ["O", 0.8224, 0.1688, 0.6495], ["O", 0.5913, 0.7892, 0.8133], ["O", 0.0172, 0.3533, 0.813], ["Hf", 0.0058, 0.3435, 0.6782], ["O", 0.1462, 0.338, 0.6507], ["O", 0.1355, 0.5735, 0.6838], ["O", 0.0315, 0.8119, 0.8001], ["O", 0.8579, 0.8534, 0.6882], ["O", 0.6845, 0.9948, 0.6875], ["O", 0.2431, 0.8855, 0.7783], ["Hf", 0.49, 0.9646, 0.6911], ["O", 0.2115, 0.7863, 0.911], ["Hf", 0.2957, 0.9847, 0.9375], ["O", 0.3146, 0.6436, 0.6478], ["Hf", 0.1935, 0.5201, 0.7909], ["O", 0.8667, 0.0185, 0.9198], ["B", 0.1717, 0.3023, 0.8823], ["O", 0.4821, 0.0045, 0.6507], ["O", 0.36, 0.6906, 0.7678], ["B", 0.9891, 0.7088, 0.6605], ["O", 0.3236, 0.636, 0.9618], ["O", 0.6466, 0.6277, 0.8329], ["O", 0.7699, 0.9714, 0.7638], ["O", 0.9876, 0.6706, 0.6893], ["O", 0.3566, 0.0058, 0.7147], ["B", 0.315, 0.107, 0.7198], ["B", 0.7988, 0.3958, 0.6563], ["O", 0.4027, 0.5178, 0.9177], ["Hf", 0.1058, 0.1299, 0.9333], ["O", 0.6231, 0.4094, 0.8201], ["B", 0.1265, 0.7747, 0.7944], ["O", 0.1278, 0.6804, 0.7289], ["O", 0.8722, 0.6172, 0.9027], ["O", 0.1585, 0.8253, 0.9627], ["O", 0.1467, 0.3949, 0.7583], ["O", 0.8595, 0.6662, 0.6484], ["O", 0.0516, 0.0986, 0.7965], ["O", 0.9063, 0.3276, 0.8595], ["O", 0.3357, 0.1998, 0.6976], ["O", 0.3162, 0.2931, 0.8349], ["B", 0.2856, 0.3986, 0.8374], ["O", 0.4957, 0.6678, 0.8757], ["Hf", 0.4694, 0.0654, 0.8685], ["Hf", 0.6673, 0.6592, 0.6911], ["Hf", 0.1062, 0.9853, 0.774], ["O", 0.8347, 0.2606, 0.7645], ["O", 0.606, 0.6391, 0.7805], ["O", 0.7974, 0.286, 0.9061]]}, "structure_after_r2scan": {"lattice_angstrom": [[9.567, 5.524, 0.0], [-9.567, 5.524, 0.0], [0.0, 0.0, 46.073]], "sites_fractional": [["Ga", 0.9979, 0.4986, 0.6065], ["Ga", 0.1617, 0.8332, 0.609], ["Ga", 0.9994, 0.0015, 0.6063], ["Ga", 0.1676, 0.3354, 0.6108], ["Ga", 0.3339, 0.6676, 0.6094], ["Ga", 0.3391, 0.1822, 0.6088], ["Ga", 0.4878, 0.4789, 0.6087], ["Ga", 0.6709, 0.8291, 0.6106], ["Ga", 0.4986, 0.0036, 0.6111], ["Ga", 0.6713, 0.3365, 0.6059], ["Ga", 0.8361, 0.6668, 0.6095], ["Ga", 0.8332, 0.1667, 0.6085], ["N", 0.1676, 0.6672, 0.5952], ["N", 0.3301, 0.0045, 0.597], ["N", 0.1669, 0.1703, 0.5953], ["N", 0.333, 0.5005, 0.5956], ["N", 0.5042, 0.8358, 0.5974], ["N", 0.507, 0.331, 0.5917], ["N", 0.6603, 0.6556, 0.5975], ["N", 0.829, 0.9988, 0.5947], ["N", 0.667, 0.1656, 0.5952], ["N", 0.8371, 0.5052, 0.5931], ["N", 0.9971, 0.8336, 0.5939], ["N", 0.001, 0.3319, 0.5949], ["Ga", 0.167, 0.6669, 0.5527], ["Ga", 0.3331, 0.0012, 0.5536], ["Ga", 0.1671, 0.1679, 0.5527], ["Ga", 0.333, 0.5, 0.553], ["Ga", 0.5012, 0.8342, 0.5538], ["Ga", 0.5009, 0.3331, 0.5509], ["Ga", 0.6657, 0.6646, 0.5537], ["Ga", 0.8321, 0.9998, 0.5525], ["Ga", 0.6664, 0.1659, 0.5528], ["Ga", 0.8339, 0.5014, 0.5517], ["Ga", 0.9996, 0.8328, 0.5522], ["Ga", 0.0006, 0.3327, 0.5526], ["N", 0.0, 0.5, 0.5387], ["N", 0.1667, 0.8333, 0.5387], ["N", 0.0, 0.0, 0.5387], ["N", 0.1667, 0.3333, 0.5387], ["N", 0.3333, 0.6667, 0.5387], ["N", 0.3333, 0.1667, 0.5387], ["N", 0.5, 0.5, 0.5387], ["N", 0.6667, 0.8333, 0.5387], ["N", 0.5, 0.0, 0.5387], ["N", 0.6667, 0.3333, 0.5387], ["N", 0.8333, 0.6667, 0.5387], ["N", 0.8333, 0.1667, 0.5387], ["Ga", 0.0, 0.5, 0.4962], ["Ga", 0.1667, 0.8333, 0.4962], ["Ga", 0.0, 0.0, 0.4962], ["Ga", 0.1667, 0.3333, 0.4962], ["Ga", 0.3333, 0.6667, 0.4962], ["Ga", 0.3333, 0.1667, 0.4962], ["Ga", 0.5, 0.5, 0.4962], ["Ga", 0.6667, 0.8333, 0.4962], ["Ga", 0.5, 0.0, 0.4962], ["Ga", 0.6667, 0.3333, 0.4962], ["Ga", 0.8333, 0.6667, 0.4962], ["Ga", 0.8333, 0.1667, 0.4962], ["N", 0.1667, 0.6667, 0.4823], ["N", 0.3333, 1.0, 0.4823], ["N", 0.1667, 0.1667, 0.4823], ["N", 0.3333, 0.5, 0.4823], ["N", 0.5, 0.8333, 0.4823], ["N", 0.5, 0.3333, 0.4823], ["N", 0.6667, 0.6667, 0.4823], ["N", 0.8333, 1.0, 0.4823], ["N", 0.6667, 0.1667, 0.4823], ["N", 0.8333, 0.5, 0.4823], ["N", 0.0, 0.8333, 0.4823], ["N", 1.0, 0.3333, 0.4823], ["Ga", 0.1667, 0.6667, 0.4399], ["Ga", 0.3333, 1.0, 0.4399], ["Ga", 0.1667, 0.1667, 0.4399], ["Ga", 0.3333, 0.5, 0.4399], ["Ga", 0.5, 0.8333, 0.4399], ["Ga", 0.5, 0.3333, 0.4399], ["Ga", 0.6667, 0.6667, 0.4399], ["Ga", 0.8333, 1.0, 0.4399], ["Ga", 0.6667, 0.1667, 0.4399], ["Ga", 0.8333, 0.5, 0.4399], ["Ga", 0.0, 0.8333, 0.4399], ["Ga", 1.0, 0.3333, 0.4399], ["N", 0.0, 0.5, 0.426], ["N", 0.1667, 0.8333, 0.426], ["N", 0.0, 0.0, 0.426], ["N", 0.1667, 0.3333, 0.426], ["N", 0.3333, 0.6667, 0.426], ["N", 0.3333, 0.1667, 0.426], ["N", 0.5, 0.5, 0.426], ["N", 0.6667, 0.8333, 0.426], ["N", 0.5, 0.0, 0.426], ["N", 0.6667, 0.3333, 0.426], ["N", 0.8333, 0.6667, 0.426], ["N", 0.8333, 0.1667, 0.426], ["Ga", 0.0, 0.5, 0.3835], ["Ga", 0.1667, 0.8333, 0.3835], ["Ga", 0.0, 0.0, 0.3835], ["Ga", 0.1667, 0.3333, 0.3835], ["Ga", 0.3333, 0.6667, 0.3835], ["Ga", 0.3333, 0.1667, 0.3835], ["Ga", 0.5, 0.5, 0.3835], ["Ga", 0.6667, 0.8333, 0.3835], ["Ga", 0.5, 0.0, 0.3835], ["Ga", 0.6667, 0.3333, 0.3835], ["Ga", 0.8333, 0.6667, 0.3835], ["Ga", 0.8333, 0.1667, 0.3835], ["N", 0.1667, 0.6667, 0.3696], ["N", 0.3333, 1.0, 0.3696], ["N", 0.1667, 0.1667, 0.3696], ["N", 0.3333, 0.5, 0.3696], ["N", 0.5, 0.8333, 0.3696], ["N", 0.5, 0.3333, 0.3696], ["N", 0.6667, 0.6667, 0.3696], ["N", 0.8333, 1.0, 0.3696], ["N", 0.6667, 0.1667, 0.3696], ["N", 0.8333, 0.5, 0.3696], ["N", 0.0, 0.8333, 0.3696], ["N", 1.0, 0.3333, 0.3696], ["H", 0.3333, 1.0, 0.3475], ["H", 0.1667, 0.1667, 0.3475], ["H", 0.3333, 0.5, 0.3475], ["H", 0.5, 0.8333, 0.3475], ["H", 0.6667, 0.6667, 0.3475], ["H", 0.6667, 0.1667, 0.3475], ["H", 0.8333, 0.5, 0.3475], ["H", 0.0, 0.8333, 0.3475], ["H", 1.0, 0.3333, 0.3475], ["Ga", 0.0018, 0.503, 0.9975], ["Ga", 0.1661, 0.8344, 0.0021], ["Ga", 0.9959, 0.0012, 0.0037], ["Ga", 0.1677, 0.3327, 0.0014], ["Ga", 0.3353, 0.666, 0.0008], ["Ga", 0.3296, 0.1671, 0.9995], ["Ga", 0.5019, 0.5001, 0.9987], ["Ga", 0.6713, 0.8368, 0.9982], ["Ga", 0.4984, 0.0006, 0.9997], ["Ga", 0.668, 0.332, 0.9989], ["Ga", 0.8351, 0.6678, 0.9999], ["Ga", 0.829, 0.1624, 0.0009], ["N", 0.1663, 0.6655, 0.0138], ["N", 0.3329, 0.0025, 0.0142], ["N", 0.1662, 0.1673, 0.015], ["N", 0.3359, 0.4984, 0.0144], ["N", 0.5022, 0.8343, 0.0128], ["N", 0.4999, 0.332, 0.0126], ["N", 0.6676, 0.6678, 0.0128], ["N", 0.8303, 0.0003, 0.0163], ["N", 0.6651, 0.1651, 0.0145], ["N", 0.8355, 0.4994, 0.0131], ["N", 0.9998, 0.8358, 0.0148], ["N", 0.9982, 0.3346, 0.0123], ["Ga", 0.1662, 0.6657, 0.0562], ["Ga", 0.3339, 0.001, 0.0563], ["Ga", 0.1673, 0.167, 0.0569], ["Ga", 0.3344, 0.4999, 0.0563], ["Ga", 0.5012, 0.8341, 0.0556], ["Ga", 0.5002, 0.3332, 0.0555], ["Ga", 0.6668, 0.6672, 0.0555], ["Ga", 0.832, 0.9997, 0.0573], ["Ga", 0.6662, 0.1664, 0.0563], ["Ga", 0.8339, 0.4996, 0.0556], ["Ga", 0.9997, 0.8333, 0.0568], ["Ga", 0.9993, 0.3339, 0.0557], ["N", 0.0, 0.5, 0.0703], ["N", 0.1667, 0.8333, 0.0703], ["N", 0.0, 0.0, 0.0703], ["N", 0.1667, 0.3333, 0.0703], ["N", 0.3333, 0.6667, 0.0703], ["N", 0.3333, 0.1667, 0.0703], ["N", 0.5, 0.5, 0.0703], ["N", 0.6667, 0.8333, 0.0703], ["N", 0.5, 0.0, 0.0703], ["N", 0.6667, 0.3333, 0.0703], ["N", 0.8333, 0.6667, 0.0703], ["N", 0.8333, 0.1667, 0.0703], ["Ga", 0.0, 0.5, 0.1127], ["Ga", 0.1667, 0.8333, 0.1127], ["Ga", 0.0, 0.0, 0.1127], ["Ga", 0.1667, 0.3333, 0.1127], ["Ga", 0.3333, 0.6667, 0.1127], ["Ga", 0.3333, 0.1667, 0.1127], ["Ga", 0.5, 0.5, 0.1127], ["Ga", 0.6667, 0.8333, 0.1127], ["Ga", 0.5, 0.0, 0.1127], ["Ga", 0.6667, 0.3333, 0.1127], ["Ga", 0.8333, 0.6667, 0.1127], ["Ga", 0.8333, 0.1667, 0.1127], ["N", 0.1667, 0.6667, 0.1266], ["N", 0.3333, 1.0, 0.1266], ["N", 0.1667, 0.1667, 0.1266], ["N", 0.3333, 0.5, 0.1266], ["N", 0.5, 0.8333, 0.1266], ["N", 0.5, 0.3333, 0.1266], ["N", 0.6667, 0.6667, 0.1266], ["N", 0.8333, 1.0, 0.1266], ["N", 0.6667, 0.1667, 0.1266], ["N", 0.8333, 0.5, 0.1266], ["N", 0.0, 0.8333, 0.1266], ["N", 1.0, 0.3333, 0.1266], ["Ga", 0.1667, 0.6667, 0.1691], ["Ga", 0.3333, 1.0, 0.1691], ["Ga", 0.1667, 0.1667, 0.1691], ["Ga", 0.3333, 0.5, 0.1691], ["Ga", 0.5, 0.8333, 0.1691], ["Ga", 0.5, 0.3333, 0.1691], ["Ga", 0.6667, 0.6667, 0.1691], ["Ga", 0.8333, 1.0, 0.1691], ["Ga", 0.6667, 0.1667, 0.1691], ["Ga", 0.8333, 0.5, 0.1691], ["Ga", 0.0, 0.8333, 0.1691], ["Ga", 1.0, 0.3333, 0.1691], ["N", 0.0, 0.5, 0.183], ["N", 0.1667, 0.8333, 0.183], ["N", 0.0, 0.0, 0.183], ["N", 0.1667, 0.3333, 0.183], ["N", 0.3333, 0.6667, 0.183], ["N", 0.3333, 0.1667, 0.183], ["N", 0.5, 0.5, 0.183], ["N", 0.6667, 0.8333, 0.183], ["N", 0.5, 0.0, 0.183], ["N", 0.6667, 0.3333, 0.183], ["N", 0.8333, 0.6667, 0.183], ["N", 0.8333, 0.1667, 0.183], ["Ga", 0.0, 0.5, 0.2255], ["Ga", 0.1667, 0.8333, 0.2255], ["Ga", 0.0, 0.0, 0.2255], ["Ga", 0.1667, 0.3333, 0.2255], ["Ga", 0.3333, 0.6667, 0.2255], ["Ga", 0.3333, 0.1667, 0.2255], ["Ga", 0.5, 0.5, 0.2255], ["Ga", 0.6667, 0.8333, 0.2255], ["Ga", 0.5, 0.0, 0.2255], ["Ga", 0.6667, 0.3333, 0.2255], ["Ga", 0.8333, 0.6667, 0.2255], ["Ga", 0.8333, 0.1667, 0.2255], ["N", 0.1667, 0.6667, 0.2394], ["N", 0.3333, 1.0, 0.2394], ["N", 0.1667, 0.1667, 0.2394], ["N", 0.3333, 0.5, 0.2394], ["N", 0.5, 0.8333, 0.2394], ["N", 0.5, 0.3333, 0.2394], ["N", 0.6667, 0.6667, 0.2394], ["N", 0.8333, 1.0, 0.2394], ["N", 0.6667, 0.1667, 0.2394], ["N", 0.8333, 0.5, 0.2394], ["N", 0.0, 0.8333, 0.2394], ["N", 1.0, 0.3333, 0.2394], ["H", 0.3333, 1.0, 0.2615], ["H", 0.1667, 0.1667, 0.2615], ["H", 0.3333, 0.5, 0.2615], ["H", 0.5, 0.8333, 0.2615], ["H", 0.6667, 0.6667, 0.2615], ["H", 0.6667, 0.1667, 0.2615], ["H", 0.8333, 0.5, 0.2615], ["H", 0.0, 0.8333, 0.2615], ["H", 1.0, 0.3333, 0.2615], ["O", 0.691, 0.368, 0.645], ["O", 0.581, 0.0143, 0.835], ["O", 0.6867, 0.7877, 0.7252], ["O", 0.7194, 0.8695, 0.9597], ["O", 0.1421, 0.9905, 0.9172], ["B", 0.2906, 0.6862, 0.6739], ["O", 0.9853, 0.0007, 0.6455], ["O", 0.9469, 0.4583, 0.6459], ["O", 0.2955, 0.1408, 0.7482], ["O", 0.8079, 0.1323, 0.8162], ["O", 0.1256, 0.7965, 0.6477], ["B", 0.6861, 0.1287, 0.8196], ["O", 0.82, 0.4384, 0.7365], ["O", 0.6512, 0.2265, 0.8109], ["B", 0.5361, 0.5279, 0.9318], ["O", 0.7215, 0.5294, 0.7035], ["Hf", 0.8973, 0.998, 0.7266], ["B", 0.3309, 0.2266, 0.8534], ["B", 0.8296, 0.0007, 0.9522], ["O", 0.2838, 0.1437, 0.9594], ["B", 0.818, 0.1086, 0.6738], ["O", 0.3087, 0.6433, 0.9002], ["O", 0.703, 0.5245, 0.8677], ["O", 0.3712, 0.7906, 0.6932], ["O", 0.6979, 0.2529, 0.8679], ["O", 0.5408, 0.937, 0.7356], ["O", 0.9324, 0.153, 0.6915], ["O", 0.8716, 0.4287, 0.8226], ["B", 0.9564, 0.3842, 0.8339], ["Hf", 0.9603, 0.1978, 0.7865], ["O", 0.4173, 0.8627, 0.8742], ["O", 0.0431, 0.5281, 0.9538], ["Hf", 0.6126, 0.861, 0.8548], ["B", 0.7477, 0.5758, 0.8952], ["O", 0.4851, 0.1147, 0.9106], ["O", 0.0075, 0.9309, 0.7449], ["Hf", 0.1989, 0.4915, 0.9378], ["O", 0.1873, 0.3726, 0.7067], ["O", 0.3824, 0.3281, 0.6381], ["B", 0.8954, 0.3735, 0.7433], ["O", 0.8013, 0.1174, 0.9608], ["O", 0.9995, 0.3857, 0.7238], ["O", 0.6692, 0.014, 0.9001], ["Hf", 0.6725, 0.166, 0.9354], ["Hf", 0.3368, 0.8423, 0.7447], ["O", 0.1652, 0.3265, 0.9611], ["O", 0.1642, 0.6844, 0.8017], ["O", 0.3577, 0.5351, 0.8188], ["O", 0.2459, 0.215, 0.8767], ["Hf", 0.6106, 0.8245, 0.7625], ["B", 0.6406, 0.7011, 0.8067], ["B", 0.7852, 0.999, 0.8977], ["B", 0.3207, 0.7757, 0.894], ["B", 0.1017, 0.6669, 0.703], ["O", 0.4852, 0.0168, 0.9602], ["Hf", 0.0147, 0.6849, 0.9356], ["O", 0.8218, 0.3898, 0.6874], ["O", 0.0322, 0.1948, 0.7422], ["O", 0.2576, 0.4284, 0.8634], ["B", 0.7319, 0.3669, 0.8176], ["O", 0.6897, 0.3109, 0.9607], ["O", 0.6491, 0.5584, 0.9155], ["B", 0.7862, 0.4575, 0.7096], ["O", 0.8004, 0.9471, 0.8717], ["O", 0.1459, 0.3086, 0.9072], ["B", 0.1072, 0.3408, 0.7345], ["O", 0.5186, 0.491, 0.9596], ["O", 0.7334, 0.8229, 0.6493], ["O", 0.4959, 0.5548, 0.6806], ["B", 0.8282, 0.3052, 0.8805], ["B", 0.6865, 0.5432, 0.8393], ["B", 0.4235, 0.6202, 0.8968], ["O", 0.8826, 0.6731, 0.9623], ["O", 0.9712, 0.0324, 0.9648], ["B", 0.8724, 0.9051, 0.6596], ["O", 0.379, 0.1368, 0.8511], ["Hf", 0.3327, 0.3677, 0.6788], ["O", 0.8472, 0.1902, 0.6493], ["O", 0.6172, 0.8151, 0.8116], ["O", 0.0574, 0.3835, 0.8157], ["Hf", 0.0256, 0.3648, 0.6791], ["O", 0.1631, 0.357, 0.6513], ["O", 0.1537, 0.5966, 0.6845], ["O", 0.076, 0.8485, 0.8039], ["O", 0.8825, 0.8793, 0.6885], ["O", 0.6949, 0.0108, 0.6841], ["O", 0.2763, 0.9097, 0.7784], ["Hf", 0.5083, 0.9908, 0.6903], ["O", 0.2357, 0.8047, 0.91], ["Hf", 0.3102, 0.9956, 0.9363], ["O", 0.3355, 0.6648, 0.6489], ["Hf", 0.2277, 0.5508, 0.7921], ["O", 0.878, 0.0275, 0.9207], ["B", 0.213, 0.3177, 0.8819], ["O", 0.4869, 0.0194, 0.65], ["O", 0.3866, 0.7172, 0.7673], ["B", 0.0019, 0.7237, 0.6615], ["O", 0.3279, 0.6345, 0.9621], ["O", 0.6741, 0.6578, 0.8318], ["O", 0.7996, 0.001, 0.764], ["O", 0.0051, 0.6921, 0.6906], ["O", 0.3811, 0.0343, 0.7156], ["B", 0.3434, 0.1372, 0.7219], ["B", 0.8131, 0.4087, 0.6575], ["O", 0.4178, 0.5287, 0.9179], ["Hf", 0.114, 0.1346, 0.9339], ["O", 0.6711, 0.448, 0.8188], ["B", 0.1653, 0.8056, 0.7966], ["O", 0.1478, 0.7019, 0.73], ["O", 0.8849, 0.6316, 0.9022], ["O", 0.173, 0.8363, 0.9622], ["O", 0.1717, 0.4172, 0.7602], ["O", 0.8699, 0.6778, 0.6499], ["O", 0.0895, 0.1307, 0.7979], ["O", 0.9467, 0.3509, 0.8629], ["O", 0.3577, 0.2285, 0.6999], ["O", 0.3678, 0.3343, 0.834], ["B", 0.3285, 0.4328, 0.8382], ["O", 0.5239, 0.6868, 0.8777], ["Hf", 0.5095, 0.0893, 0.8687], ["Hf", 0.6933, 0.6816, 0.691], ["Hf", 0.1434, 0.0155, 0.7761], ["O", 0.8746, 0.3035, 0.7674], ["O", 0.6329, 0.6647, 0.7789], ["O", 0.8364, 0.3032, 0.9097]]}, "definitions": "The barrier for holes is the channel's valence edge less the insulator's, and that for electrons is the insulator's conduction edge less the channel's. By our own rule, the glass's valence edge passes over one filled level for every 20 anions, which in oxides usually puts it 0.2 to 0.7 eV under the highest, and with nitrogen can put it further. Its conduction edge passes over up to as many empty levels that are spread over fewer than ten atoms.", "run_times": ["r²SCAN and HSE06 on the channel's crystal (4 atoms): 11 s on 16 vCPUs (Intel Xeon).", "melt, quench and vibrations of the glass with PET-MAD, 6 runs (116 atoms): 936 to 1,379 s each on 4 vCPUs (Intel Xeon).", "r²SCAN relaxation of the glass in the DFT code, 6 runs (116 atoms): 225 to 926 s each on 16 vCPUs (AMD EPYC).", "levels of the glass in the DFT code, once with HSE06 and twice with dielectric-dependent PBE0, 6 runs (116 atoms): 407 to 708 s each on 16 vCPUs (AMD EPYC, Intel Xeon).", "melt and quench of the insulator on the channel with PET-MAD, 10 runs (293 atoms): 593 to 2,355 s each on 16 vCPUs (AMD EPYC, Intel Xeon).", "r²SCAN relaxation of the stack in the DFT code, 10 runs (383 atoms): 440 to 1,163 s each on 16 vCPUs (AMD EPYC, Intel Xeon)."]}